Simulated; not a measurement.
{"material": "amorphous Ge₂₆Se₅₇S₁₇", "nominal_atomic_percent": {"Ge": 26.0, "S": 17.0, "Se": 57.0}, "how_its_cells_were_made": "A learned potential (a NEP) cooled 6 melts of about 100 atoms (starting temperature 1200 K) at 0.7 K/ps, under 0.3 GPa, and another, PET-MAD, annealed them. VASP, in r²SCAN+rVV10 without spin, then relaxed each glass's atoms and volume at 0 K. The melts were cooled under a load, which was chosen to bring six trial glasses near their measured densities. So fast a quench leaves more disorder than a real glass has, and the composition may really crystallise or unmix.", "cell": "Number 6 of 6. One cell's values scatter about the glass's.", "atoms_in_the_cell": {"Ge": 26, "S": 17, "Se": 57}, "structure": {"method": "A learned potential's quench, last relaxed in r²SCAN+rVV10 by our DFT code.", "cubic_cell_side_angstrom": 14.497, "positions_angstrom": {"Ge": [[1.11, 8.11, 5.67], [0.85, 13.47, 3.39], [11.24, 8.97, 6.88], [3.52, 8.63, 12.72], [5.78, 13.74, 8.99], [8.31, 7.55, 5.15], [12.65, 14.22, 1.09], [6.31, 8.24, 11.46], [12.2, 0.2, 4.52], [11.73, 5.92, 13.92], [14.13, 9.76, 8.21], [6.09, 10.21, 4.65], [2.72, 5.83, 3.57], [5.08, 3.04, 3.46], [0.82, 4.82, 6.67], [9.51, 10.1, 12.11], [12.2, 11.83, 13.07], [5.14, 3.01, 0.28], [0.68, 1.39, 6.24], [3.23, 12.49, 10.72], [6.16, 1.63, 11.74], [6.36, 4.57, 11.94], [13.08, 3.64, 12.34], [13.9, 2.74, 9.07], [4.09, 11.93, 3.15], [10.07, 6.69, 2.34]], "S": [[0.62, 2.69, 12.37], [4.6, 4.99, 4.49], [1.05, 10.15, 6.5], [1.93, 11.65, 2.63], [5.04, 5.0, 13.71], [7.3, 11.48, 14.06], [6.77, 14.13, 10.99], [10.26, 12.2, 12.01], [7.6, 11.41, 7.25], [12.84, 7.97, 8.1], [4.84, 1.21, 13.51], [9.57, 7.51, 7.01], [14.17, 0.7, 8.12], [9.11, 8.53, 3.31], [7.26, 6.3, 10.86], [8.88, 2.86, 6.29], [13.36, 4.38, 7.64]], "Se": [[13.53, 2.14, 4.7], [4.18, 8.47, 10.43], [10.27, 1.6, 7.41], [8.02, 5.29, 4.48], [8.74, 9.78, 14.34], [13.53, 7.48, 4.61], [0.6, 4.94, 4.3], [7.45, 13.66, 7.32], [8.61, 5.72, 0.71], [12.75, 9.53, 13.02], [7.76, 9.87, 10.51], [2.18, 14.4, 5.14], [0.4, 0.39, 1.54], [12.23, 7.11, 1.44], [13.37, 12.63, 4.37], [4.95, 13.99, 2.26], [0.97, 11.9, 10.29], [4.45, 11.68, 5.49], [12.87, 11.78, 8.26], [5.22, 3.26, 10.31], [3.33, 2.68, 1.87], [9.6, 6.72, 13.32], [5.68, 1.34, 5.09], [5.41, 10.12, 2.38], [0.84, 9.55, 10.24], [12.27, 11.89, 0.95], [2.8, 8.15, 3.99], [12.17, 0.55, 13.41], [1.86, 6.75, 7.5], [11.02, 0.69, 2.52], [1.26, 7.51, 0.61], [12.26, 9.46, 4.8], [13.22, 5.99, 12.08], [2.37, 10.53, 13.56], [10.63, 14.12, 6.21], [2.97, 0.36, 10.53], [13.65, 13.55, 12.29], [7.99, 2.94, 12.55], [10.67, 10.95, 8.06], [11.33, 8.8, 11.3], [8.26, 11.1, 5.18], [1.79, 7.04, 12.88], [1.23, 3.53, 10.42], [11.76, 3.57, 14.29], [2.29, 5.41, 1.28], [4.78, 11.61, 9.17], [6.72, 2.52, 6.86], [6.88, 3.04, 1.89], [10.32, 5.05, 4.02], [2.28, 3.02, 6.96], [12.0, 2.58, 10.47], [8.07, 13.37, 0.32], [5.67, 8.44, 13.73], [7.25, 13.56, 2.52], [3.85, 12.23, 13.0], [4.0, 0.7, 8.44], [6.1, 8.13, 5.76]]}}, "density": {"method": "The volume that VASP's r²SCAN+rVV10 gave after the learned potential's quench.", "known_error": "It was about 4% under the measured density in 32 chalcogenide glasses and films.", "g_per_cm3": 3.78}, "thermal_conductivity": {"method": "Calculated by the harmonic theory of Allen and Feldman, in r²SCAN+rVV10 without spin, by our plane-wave PAW DFT code. That relaxed the cell's atoms again at its volume, to 0.003 eV/Å, and found its force constants by perturbation theory, at 300 eV and Γ. They were interpolated to 4×4×4 wavevectors, with the long-ranged forces of the Born charges. A mode's diffusivity sums its couplings to the others by the heat flux, and we gave that sum's delta function a Gaussian's standard deviation of 0.46 meV, which is four spacings of the lower half of the modes. The modes have Bose–Einstein statistics, and the structure is frozen at every temperature. Anharmonicity, the long free paths of sound waves, any electrons' heat and a film's interfaces are left out.", "known_error": "It usually reads low, and it failed its check on changes. For about 35 chalcogenide glasses and films at room temperature, it gave a median of about 0.75 of the measured value, and 0.6 to 1.15 for eight in ten. Most bulk selenides read about 0.7, as did Ge₂Sb₂Te₅, the best-measured film, while one laboratory's films and two Te-rich glasses mostly read high. It followed the changes among bulk Ge–Ga–Se glasses, but among like tellurides it did worse than assuming none. Other temperatures are unchecked, and many such glasses soften or crystallise below 600 K.", "at_300_k_w_per_m_k": 0.142, "along_x_y_and_z_at_300_k_w_per_m_k": [0.127, 0.155, 0.145], "by_temperature_w_per_m_k": {"100 K": 0.127, "150 K": 0.135, "200 K": 0.139, "250 K": 0.141, "300 K": 0.142, "400 K": 0.143, "500 K": 0.144, "600 K": 0.144}}, "dielectric_response": {"method": "Perturbation theory in r²SCAN+rVV10 by our DFT code, on one shifted k-point, with the ions' part from the harmonic modes at Γ. One soft mode can dominate that part in a cell.", "known_error": "These weren't checked against measurements, and defect levels in a quenched cell's gap can inflate them. In 99 chalcogenide cells the electronic constant was a median 6% above that of a method in VASP, and the static one 9%.", "electronic_dielectric_constant": 5.67, "static_dielectric_constant": 7.24, "mean_born_charges_e": {"Ge": 2.39, "S": -1.2, "Se": -0.73}}, "run_times": ["r²SCAN+rVV10 relaxation, perturbation theory with a field and Allen–Feldman sums in our DFT code (100 atoms): 855 s on 16 vCPUs (AMD EPYC)."]}